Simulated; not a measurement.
{"formula": "Ga5Al", "space_group": "P2_1/m", "property": "electric field gradients and quadrupole couplings", "method": {"name": "r²SCAN", "program": "dft", "known_error": "In our tests on 74 crystals, 83 quadrupole couplings of various elements lay typically 10% from the measured ones, and within 25% four times in five, though small ones can be far off."}, "notes": ["The gradients are for atoms at rest. Vzz is the tensor's principal value of largest size. A coupling is the size of eQVzz/h, for the isotope's tabulated quadrupole moment Q (Stone, IAEA, INDC(NDS)-0833, 2021). A site's number counts its element's sites in the structure's order."], "caution": "Some of these results are doubtful; see the notes after them.", "structure": {"cell": {"a": 4.206, "b": 9.842, "c": 5.51, "beta": 109.13}, "sites": [["Ga", "2e", 0.2332, 0.25, 0.4332], ["Ga", "4f", 0.23, 0.5823, 0.4337], ["Ga", "4f", 0.2334, 0.5847, 0.934], ["Al", "2e", 0.2224, 0.25, 0.9306]], "relaxed_in": "r²SCAN", "starting_structure": "a calculated one from the Alexandria database"}, "values": {"sites": {"Ga1": {"Vzz_1e21_V_per_m2": 3.94, "asymmetry": 0.6, "isotope": "69Ga", "quadrupole_coupling_size_MHz": 16.3, "highest_NQR_line_MHz": 8.63}, "Ga2": {"Vzz_1e21_V_per_m2": 3.27, "asymmetry": 0.69, "isotope": "69Ga", "quadrupole_coupling_size_MHz": 13.5, "highest_NQR_line_MHz": 7.29}, "Ga3": {"Vzz_1e21_V_per_m2": -3.26, "asymmetry": 0.94, "isotope": "69Ga", "quadrupole_coupling_size_MHz": 13.5, "highest_NQR_line_MHz": 7.68}, "Al": {"Vzz_1e21_V_per_m2": 1.1, "asymmetry": 0.39, "Vzz_axis": "along b", "isotope": "27Al", "quadrupole_coupling_size_MHz": 3.9, "highest_NQR_line_MHz": 1.14}}}, "ground_state": {"method": "r²SCAN", "program": "dft", "energy_above_hull_meV_per_atom": 89, "magnetic_order": "none"}, "notes_on_the_results": {"notes": ["By Löwdin's projections, Al's p orbital along the axis of Vzz holds 0.57 electrons, and the two across it 0.63 each on average. These counts move charge from anions to cations, so they compare only between sites with like neighbours, and to about 0.03 electron. In our tests an imbalance of under 0.2 electron followed the gradient poorly.", "At Ga1, Ga2 and Ga3, a coarser mesh of k-points may change the gradient by up to a quarter, or by 0.04 × 10²¹ V/m² where it is small.", "Where the asymmetry is near 1, Vzz's sign and axis say little.", "The remaining notes are on the crystal's structure and ground state.", "The crystal's relaxation moved far from the starting structure."]}, "run_times": {"this_property": ["r²SCAN single point with electric field gradients, 2 runs (12 atoms): 13 s (440 k-points) and 20 s (900 k-points) on 16 vCPUs (AMD EPYC).", "r²SCAN single point (12 atoms, 432 k-points): 15 s on 16 vCPUs (AMD EPYC).", "Together these used 13 vCPU-minutes."]}}